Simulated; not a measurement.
{"series": "On AlN(0001), with three F for every four top Al atoms, one Al atom takes 2 of an anionic ligand in exchange for the surface's halide", "what_changes": "the ligand", "about": "These values are gathered from the members' own records, and the series may have further members that aren't given here. A pair of members is compared in the methods that have both. The methods disagree on it if two put it in opposite orders, each by more than any stated margin, and it's otherwise too close to tell if one is within that margin. Signs are counted likewise. A percentage is null where the mean size is within the margin. Agreement between methods doesn't show that they're right.", "quantities": [{"quantity": "the energy to take up the last ligand from its acid, in eV", "methods_and_checks": ["A model of a step in thermal atomic layer etching. Materials and reagents are varied systematically, so this pair needn't be a known or workable etch. Each value is the energy of its equation's right side less the left, so a large positive one is a very unfavourable step. What isn't in square brackets is a gas. Each gas is the one written molecule, though some would condense or form dimers, as those of Al and Ga do strongly. Plane-wave PAW DFT, with no zero-point terms. Learned potentials proposed the structures, r²SCAN+rVV10 converged them, and any other method is a single point on those. RPBE has no dispersion term, so can put a state that dispersion binds, as it does a large adsorbed molecule, far too high. This sort missed our check against the temperatures at which chlorosilanes and TiCl₄ begin to etch fluoride powders, which tests only an order. Over 17 cases, the energy of an atom's whole removal from one flat face in r²SCAN+rVV10 put 28 of 38 like pairs (74%) in the measured order, where the mark was 75% and chance gives 50%. Those cases rest on seven slabs, and no other ligand or sort of surface was tested. With two or more ligands on the atom, one search alone can miss a far lower form. "], "members": [{"member": "Cl", "note": "[Al with 1 Cl] + HCl → [Al with 2 Cl] + HF. With 1 Cl, 5 of the surface's own F have gone to new sites, and that state's energy includes this, on which the methods can differ much. With 2 Cl, 4 of the surface's own F have gone to new sites, and that state's energy includes this, on which the methods can differ much. Its own record lists a doubt.", "r²SCAN+rVV10": -0.06, "HSE06-D3(BJ)": -0.3, "rev-vdW-DF2": -0.03, "RPBE": 0.07, "ωB97M-V": -0.06}, {"member": "OCH₃", "note": "[Al with 1 OCH₃] + CH₃OH → [Al with 2 OCH₃] + HF. With 1 OCH₃, 6 of the surface's own F have gone to new sites, and that state's energy includes this, on which the methods can differ much. With 2 OCH₃, 4 of the surface's own F have gone to new sites, and that state's energy includes this, on which the methods can differ much. By a learned potential, the surface with 2 OCH₃ on its Al atom and 2 F fewer is metastable by about 0.3 eV. Its own record lists a doubt.", "r²SCAN+rVV10": -0.03, "HSE06-D3(BJ)": -0.1, "rev-vdW-DF2": -0.08, "RPBE": 0.34, "ωB97M-V": -0.14}], "agreement": {"margin": 0.03, "all methods but RPBE": {"on_each_member's_sign": {"agree": 0, "disagree": 0, "too_close_to_tell": 2}, "on_each_pair's_order": {"agree": 0, "disagree": 1}}, "all methods": {"on_each_member's_sign": {"agree": 0, "disagree": 2}, "on_each_pair's_order": {"agree": 0, "disagree": 1}}, "HSE06-D3(BJ) against r²SCAN+rVV10": {"on_each_member's_sign": {"agree": 1, "disagree": 0, "too_close_to_tell": 1}, "on_each_pair's_order": {"agree": 0, "disagree": 0, "too_close_to_tell": 1}, "mean_difference": -0.155, "mean_absolute_difference_as_percent_of_the_mean_size": 344.4, "mean_absolute_difference_in_changes_between_members_as_percent_of_their_mean_size": null}, "rev-vdW-DF2 against r²SCAN+rVV10": {"on_each_member's_sign": {"agree": 0, "disagree": 0, "too_close_to_tell": 2}, "on_each_pair's_order": {"agree": 0, "disagree": 0, "too_close_to_tell": 1}, "mean_difference": -0.01, "mean_absolute_difference_as_percent_of_the_mean_size": 88.9, "mean_absolute_difference_in_changes_between_members_as_percent_of_their_mean_size": null}, "ωB97M-V against r²SCAN+rVV10": {"on_each_member's_sign": {"agree": 1, "disagree": 0, "too_close_to_tell": 1}, "on_each_pair's_order": {"agree": 0, "disagree": 0, "too_close_to_tell": 1}, "mean_difference": -0.055, "mean_absolute_difference_as_percent_of_the_mean_size": 122.2, "mean_absolute_difference_in_changes_between_members_as_percent_of_their_mean_size": null}, "RPBE against r²SCAN+rVV10": {"on_each_member's_sign": {"agree": 0, "disagree": 1, "too_close_to_tell": 1}, "on_each_pair's_order": {"agree": 0, "disagree": 0, "too_close_to_tell": 1}, "mean_difference": 0.25, "mean_absolute_difference_as_percent_of_the_mean_size": 555.6, "mean_absolute_difference_in_changes_between_members_as_percent_of_their_mean_size": null}}}]}